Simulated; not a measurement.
{"formula": "PtHg2", "space_group": "P4/mmm", "property": "sound speeds, the Debye temperature, and rough estimates of the thermal conductivity", "method": {"name": "Christoffel's equation for sound, starting from the crystal as relaxed in optB88-vdW", "program": "VASP 6.6.1", "run_in": "optB88-vdW", "by_quantity": ["Debye temperature, longitudinal speed of sound, transverse speed of sound: optB88-vdW, from the elastic constants"], "in_general": "The elastic constants, from strained cells in the ground state's own method, give the speeds and the Debye temperature. Cahill's model gives the conductivity of a glass, and Slack's formula a rough one for the crystal, with no scattering calculated and the anharmonicity guessed from Poisson's ratio. In our test on 51 measured crystals, with r²SCAN's elastic constants, Slack's was typically off by a factor of 2.6, either way. The ground state's own program gives the stresses. Our own scripts fit the elastic constants to them, and apply the published formulas."}, "structure": {"cell": {"a": 4.811, "c": 2.987}, "sites": [["Pt", "1a", 0, 0, 0], ["Hg", "2e", 0, 0.5, 0.5]], "relaxed_in": "optB88-vdW", "starting_structure": "a measured one from the Crystallography Open Database"}, "values": {"longitudinal_sound_speed_of_a_polycrystal_in_km/s": 2.89, "shear_sound_speed_of_a_polycrystal_in_km/s": 1.3, "Debye_mean_of_the_sound_speeds_in_km/s": 1.43, "highest_sound_speed_in_any_direction_in_km/s": 3.55, "lowest_sound_speed_in_any_direction_in_km/s": 0.78, "acoustic_impedance_of_a_polycrystal_in_MRayl": 41.4, "Debye_temperature_from_the_elastic_constants_in_K": 150, "least_lattice_thermal_conductivity_at_300_K_by_Cahill's_model_in_W/(m_K)": 0.37, "lattice_thermal_conductivity_at_300_K_by_Slack's_formula_in_W/(m_K)": null}, "notes_on_the_results": {"notes": ["Sound, from the elastic constants by VASP's optB88-vdW: in a polycrystal 2.89 km/s lengthwise and 1.30 in shear, from a bulk modulus of 87.2 GPa, a shear modulus of 24.3 GPa and a density of 14.32 g/cm³. Its acoustic impedance is 41.4 MRayl.", "The three waves' speeds in km/s are 3.04, 1.27 and 0.78 along a; 3.55, 1.27 and 1.27 along c. Over all directions they range from 0.78 to 3.55.", "Debye temperature: 150 K, from a mean speed of 1.43 km/s, which is over the single crystal's directions and weights the slowest waves most.", "Cahill's model gives 0.37 W/(m K) at 300 K for the conductivity that its lattice would have as a glass, which is roughly the least that it could have.", "In optB88-vdW it is a metal, whose electrons carry and scatter heat, so Slack's estimate is left out."]}, "run_times": {"this_calculation": ["The learned potential PET-OMat, finite-difference Hessian to precondition DFT's relaxation, 4 runs (3 atoms): 1 s each on 4 vCPUs (Intel Xeon), summing to 4 s.", "VASP, optB88-vdW relaxation in a fixed cell for the elastic constants, 4 runs (3 atoms, 5,625 k-points, 1 step): 3.6 to 15 min each on 16 vCPUs (AMD EPYC), summing to 31 min.", "Together these used 8.4 vCPU-hours."]}}